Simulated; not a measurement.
{"formula": "ZnSb2O6", "space_group": "P4_2/mnm", "property": "relaxed structure and ground state", "method": {"name": "revTPSS", "program": "VASP 6.6.1", "in_general": "The crystal is relaxed with density functional theory in VASP, a plane-wave PAW code, using revTPSS, a meta-GGA functional, with spin. DFT starts from a learned potential's guess (PET-MAD or PET-OMat) where that lies near the starting structure, and from the starting structure too where the guess goes far. A few collinear magnetic orders are tried wherever a moment survives, and the relaxation keeps the starting symmetry unless such an order lowers it. All this is at 0 K, for perfectly ordered crystals, without zero-point energy, spin–orbit coupling, a Hubbard U or long-range dispersion forces. VASP gives the energies, forces and stresses, and our own optimiser moves the atoms and the cell, with the stress corrected for the finite cutoff.", "caveats": ["In our tests this functional took one or more elements, which it isn't run on, to energies that seem too low by over 0.1 eV per atom. A compound could do the same."]}, "values": {"volume_Å3_per_atom": 11.53, "density_g_per_cm3": 6.48, "formation_energy_eV_per_atom": -1.448, "band_gap_eV": 0.97, "least_direct_gap_eV": 0.97, "magnetic_order": "none"}, "structure": {"cell": {"a": 4.709, "c": 9.359}, "sites": [["Zn", "2a", 0, 0, 0], ["Sb", "4e", 0, 0, 0.3323], ["O", "4f", 0.3106, 0.3106, 0], ["O", "8j", 0.3014, 0.3014, 0.3274]], "relaxed_in": "revTPSS", "starting_structure": "a measured one from the Crystallography Open Database", "before_relaxation": {"space_group": "P4_2/mnm", "cell": {"a": 4.664, "c": 9.263}, "sites": [["Zn", "2a", 0, 0, 0], ["Sb", "4e", 0, 0, 0.3322], ["O", "4f", 0.315, 0.315, 0], ["O", "8j", 0.304, 0.304, 0.325]]}}, "measured": ["Measured at an unlisted temperature: a = 4.664 Å and c = 9.263 Å (Ercit et al., The Canadian Mineralogist, 2002; COD 9004697). The relaxed volume is 3.0% larger. In the measured cell, the relaxed fractional coordinates put every atom within 0.03 Å of its measured place."], "notes_on_the_results": {"notes": ["Relaxed ZnSb₂O₆: space group P4_2/mnm, 18 atoms in the primitive cell, 11.53 Å³ per atom, 6.48 g/cm³", "Neighbours: Zn has 6 O (2 at 2.07 and 4 at 2.09 Å) [ZnO₆ octahedron, angles 79 to 101°]. Sb has 6 O (2 at 2.00 and 4 at 2.01 Å) [SbO₆ octahedron, angles 78 to 100°]. O1 has 2 Sb at 2.01 Å and 1 Zn at 2.07 Å. O2 has 2 Sb at 2.00 and 2.01 Å and 1 Zn at 2.09 Å. The shortest Zn–Sb distance is 3.11 Å and Sb–Sb 3.14 Å.", "Formation energy: −1.448 eV per atom, from hcp Zn (space group P6_3/mmc), rhombohedral Sb (space group R-3m) and O₂ molecules.", "Magnetism: no moments survive from a start with parallel spins.", "Band gap (revTPSS): 0.97 eV, direct, at Γ. The valence bands are as high at a point near k = (0.44, 0.01, 0), to within 0.01 eV. Here k is in the reciprocal axes of the conventional cell."]}, "run_times": {"this_calculation": ["VASP, revTPSS single point, 3 runs (18 atoms): from 4.8 min (32 k-points, spin-polarised, light settings) to 8.7 min (100 k-points) on 4 vCPUs, summing to 22 min.", "The learned potential PET-OMat, finite-difference Hessian to precondition DFT's relaxation, 2 runs (18 atoms): 10 to 15 s each on 4 vCPUs (AMD EPYC).", "VASP, revTPSS relaxation, 2 runs (18 atoms, 3 steps): 3.5 min (32 k-points) and 4.9 min (75 k-points) on 16 vCPUs (AMD EPYC).", "VASP, revTPSS single point with band energies (18 atoms, 100 k-points, bands at 117 k-points): 12 min on 16 vCPUs (AMD EPYC).", "Together these used 6.8 vCPU-hours."]}}